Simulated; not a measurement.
{"formula": "Sr2La4Sb3O2", "space_group": "I4/mmm", "property": "Mössbauer parameters", "of": {"nucleus": "121Sb"}, "method": {"name": "r²SCAN+rVV10", "program": "dft", "known_error": "In our tests its isomer shifts missed 16 measured ones by 0.5 mm/s on average, and its quadrupole couplings missed 83 measured ones of various elements, three of them Sb's, by 10% in the median."}, "notes": ["The parameters are for atoms at rest. Velocities are for the γ ray of 37.13 keV. The coupling is eQVzz, for the ground level's tabulated quadrupole moment Q of −543 mb (Stone, IAEA, INDC(NDS)-0833, 2021). A site's number counts its element's sites in the structure's order.", "The isomer shift is against InSb, from the density at the nucleus by a straight line that is fitted to the measured shifts of 16 sites. In our tests that line put InSb itself at +0.47 mm/s, and not at zero. How well it ranks similar crystals hasn't been tested.", "Spin–orbit coupling is left out, which can move the gradients at and beside Sb. In our tests it moved some heavy elements' by next to nothing, and Bi's in Bi₂Se₃ by over half."], "structure": {"cell": {"a": 4.899, "c": 26.402}, "sites": [["Sr", "4e", 0, 0, 0.3031], ["La", "8g", 0, 0.5, 0.082], ["Sb", "2a", 0, 0, 0], ["Sb", "4e", 0, 0, 0.1743], ["O", "4e", 0, 0, 0.3993]], "relaxed_in": "r²SCAN+rVV10", "starting_structure": "a calculated one from the Alexandria database"}, "values": {"sites": {"Sb1": {"isomer_shift_mm_per_s": 1.48, "quadrupole_coupling_mm_per_s": -1.16, "Vzz_1e21_V_per_m2": 2.65, "asymmetry": 0, "Vzz_axis": "along c"}, "Sb2": {"isomer_shift_mm_per_s": 1.56, "quadrupole_coupling_mm_per_s": 0.7, "Vzz_1e21_V_per_m2": -1.6, "asymmetry": 0, "Vzz_axis": "along c (towards a neighbouring Sr)"}}, "mean_isomer_shift_mm_per_s": 1.53}, "ground_state": {"method": "r²SCAN+rVV10", "program": "dft", "energy_above_hull_meV_per_atom": 33, "magnetic_order": "none"}, "notes_on_the_results": {"notes": ["By Löwdin's projections, Sb1's valence shell holds 1.47 s and 3.79 p electrons, of which the p orbital along the axis of Vzz holds 1.19 electrons, and the two across it 1.30 each on average; Sb2's valence shell holds 1.50 s and 3.99 p electrons, of which the p orbital along the axis of Vzz holds 1.33 electrons, and the two across it 1.33 each on average. These counts move charge from anions to cations, so they compare only between sites with like neighbours, and to about 0.03 electron. In our tests an imbalance of under 0.2 electron followed the gradient poorly. In a few test crystals an s electron was worth about −19 mm/s of shift, and a p electron +1."]}, "run_times": {"this_property": ["r²SCAN+rVV10 single point with electric field gradients (11 atoms, 675 k-points): 15 s on 16 vCPUs (AMD EPYC).", "r²SCAN+rVV10 single point with electric field gradients (11 atoms, 288 k-points): 31 s on 4 vCPUs (AMD EPYC).", "r²SCAN+rVV10 single point (11 atoms, 288 k-points): 62 s on 4 vCPUs (AMD EPYC).", "Together these used 10 vCPU-minutes."]}}